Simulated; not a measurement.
{"formula": "Pd4PtIn", "space_group": "Cmmm", "property": "plasma frequency and Fermi velocity", "method": {"name": "r²SCAN", "program": "The DFT code and BoltzTraP2 26.3.1", "known_error": "In our tests on 28 metals, its plasma frequencies missed the measured ones by 13% in the median and were mostly too high, most of all in the magnets Fe and FeSn, at 1.7 and 2.6 times the measured."}, "notes": ["BoltzTraP2 interpolated the bands from 6562 irreducible k-points. The sums over the Fermi surface are at 300 K, without spin–orbit coupling. The plasma frequency is Drude's, unscreened. All electrons are taken to have one mean free path λ, which isn't calculated. Correlations that make electrons heavier are left out."], "structure": {"cell": {"a": 4.016, "b": 11.514, "c": 4.064}, "sites": [["Pd", "4i", 0, 0.3315, 0], ["Pd", "4j", 0, 0.1669, 0.5], ["Pt", "2a", 0, 0, 0], ["In", "2c", 0.5, 0, 0.5]], "relaxed_in": "r²SCAN", "starting_structure": "a calculated one from the Alexandria database"}, "values": {"plasma_frequency_eV": 4.66, "rms_fermi_velocity_1e5_m_per_s": 3.74, "resistivity_times_mean_free_path_1e-16_ohm_m2": 10.4, "lowest_plasma_frequency_eV": 4.14, "highest_plasma_frequency_eV": 5.24, "resistivity_times_mean_free_path_along_best_axis_1e-16_ohm_m2": 8.74, "resistivity_times_mean_free_path_along_worst_axis_1e-16_ohm_m2": 12.5}, "ground_state": {"method": "r²SCAN", "program": "dft", "energy_above_hull_meV_per_atom": 23, "magnetic_order": "none"}, "notes_on_the_results": {"notes": ["The plasma frequency is 5.24 eV along a, 4.53 along b and 4.14 along c, with a root mean square of 4.66. On their own k-mesh, these sums have 0.93 states per eV and atom at the Fermi level.", "The resistivity times λ is 8.74 × 10⁻¹⁶ Ω m² along a, 10.7 along b and 12.5 along c, with a harmonic mean of 10.4."]}, "run_times": {"this_property": ["r²SCAN single point with band energies, 5 runs (6 atoms, 480 k-points): from 17 s (bands at 149 k-points) to 28 s (bands at 320 k-points) on 4 vCPUs (AMD EPYC), summing to 2.1 min.", "r²SCAN single point with band energies, 9 runs (6 atoms, 480 k-points): from 7 s (bands at 342 k-points) to 15 s (bands at 1,206 k-points) on 16 vCPUs (AMD EPYC), summing to 1.9 min.", "BoltzTraP2, band interpolation and Boltzmann transport, 4 runs (6 atoms, 7 bands): from 9 s (342 irreducible k-points) to 41 s (2,412 irreducible k-points) on 4 vCPUs (AMD EPYC), summing to 73 s.", "BoltzTraP2, band interpolation and Boltzmann transport (6 atoms, 7 bands, 6,562 irreducible k-points): 2.2 min on 32 vCPUs (AMD EPYC).", "Together these used 1.9 vCPU-hours."]}}